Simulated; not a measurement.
{"material": "amorphous P₀.₈Ta₀.₂O₂.₅ on GaN", "family": "amorphous insulators on GaN and silicon carbide", "design": {"channel": "GaN", "host": "P", "guest": "Ta", "share": 0.2, "nitrogen": 0}, "what": "one periodic stack of amorphous P₀.₈Ta₀.₂O₂.₅ and GaN(0001), with two interfaces", "formula": "Ga120Ta6H18N120O84P24", "method": "Quenched from the melt with the learned potential PET-MAD, and partly relaxed in r²SCAN with the channel's inner planes held. The barriers use this stack's line-up, HSE06 edges for the channel, and dielectric-dependent PBE0 edges for the vibrating glass. The channel is two mirrored halves, whose backs are capped with hydrogen and face each other across a gap.", "check_against_measurements": {"summary": "Barriers for holes were compared with 18 photoemission values from three groups, mostly of simple oxides on GaN. A change of insulator within one group's values was 0.63 eV off, against 1.03 eV for predicting no change, but among the metal oxides alone it was hardly better than predicting no change. Barriers for electrons failed the same check (1.6 eV off, no better than no change), and oxynitrides, the interface's own dipole and the other properties are unchecked.", "properties": {"barrier for holes": {"bar": "missed, with an error in a change of 0.63 eV, where 0.5 was allowed and predicting no change gives 1.03", "least_change_taken_as_resolved": "0.65 eV"}}, "failed": {"barrier for electrons": "an error in a change of 1.63 eV, against a bar of 0.50 and 1.60 for predicting no change"}}, "known_limit": "Against 12 measured cases on GaN and SiC, ten of this method's conduction edges were within about 0.8 eV, as often high as low. MgO's was about 3 eV too low, and that of an oxide of Al and Ti 1.5 eV too high. So a change in the barrier for electrons between insulators was no better than predicting none.", "caveats": ["By our own rule, a cell is partly crystallised if its cations' strongest Bragg peak is over half a perfect crystal's. Glassy ones have 0.15 to 0.4 of it, and some lie between.", "The hybrid's gaps of these glasses can miss those of real films by about 2 eV either way. Silica's is 9.9 eV against a measured 8.9 (Afanas'ev and Stesmans, 2000), and MgO's barriers on GaN are 2.3 eV for holes and 0.1 for electrons, against a measured 1.2 and 2.8 (Supardan and colleagues, 2019)."], "quench_ps": 13.8, "partly_crystallised": false, "strongest_bragg_peak_of_the_cations": 0.221, "barriers_ev": {"electrons": 3.372, "holes": 0.838}, "r2scan_gap_at_one_k_point_ev": 0.128, "largest_force_left_ev_angstrom": 0.208, "structure_from_learned_potential": {"lattice_angstrom": [[9.567, 5.524, 0.0], [-9.567, 5.524, 0.0], [0.0, 0.0, 49.221]], "sites_fractional": [["Ga", 0.0008, 0.4983, 0.5701], ["Ga", 0.1651, 0.8352, 0.5704], ["Ga", 0.0002, 0.9981, 0.5692], ["Ga", 0.1662, 0.3338, 0.5689], ["Ga", 0.3336, 0.6676, 0.5707], ["Ga", 0.3363, 0.1669, 0.5703], ["Ga", 0.5044, 0.5047, 0.5702], ["Ga", 0.6685, 0.8318, 0.5701], ["Ga", 0.5012, 0.0011, 0.5694], ["Ga", 0.6667, 0.3326, 0.57], ["Ga", 0.8379, 0.6696, 0.5676], ["Ga", 0.8354, 0.1689, 0.5693], ["N", 0.1665, 0.6677, 0.5581], ["N", 0.333, 0.999, 0.557], ["N", 0.1693, 0.1671, 0.558], ["N", 0.3349, 0.5013, 0.5577], ["N", 0.5013, 0.8339, 0.5578], ["N", 0.501, 0.3366, 0.5573], ["N", 0.6695, 0.6677, 0.5562], ["N", 0.8332, 0.0005, 0.5576], ["N", 0.6686, 0.167, 0.5566], ["N", 0.8337, 0.498, 0.5576], ["N", 0.003, 0.8356, 0.5548], ["N", 0.0009, 0.3339, 0.5555], ["Ga", 0.1665, 0.667, 0.5178], ["Ga", 0.3328, 0.9995, 0.5174], ["Ga", 0.1673, 0.1665, 0.5175], ["Ga", 0.3338, 0.5004, 0.5175], ["Ga", 0.5002, 0.8335, 0.5176], ["Ga", 0.5002, 0.334, 0.5175], ["Ga", 0.6669, 0.6668, 0.5169], ["Ga", 0.8332, 1.0, 0.5175], ["Ga", 0.6672, 0.1668, 0.5171], ["Ga", 0.8334, 0.4992, 0.5174], ["Ga", 0.0009, 0.8339, 0.5163], ["Ga", 0.9999, 0.3334, 0.5167], ["N", 0.0, 0.5, 0.5043], ["N", 0.1667, 0.8333, 0.5043], ["N", 0.0, 0.0, 0.5043], ["N", 0.1667, 0.3333, 0.5043], ["N", 0.3333, 0.6667, 0.5043], ["N", 0.3333, 0.1667, 0.5043], ["N", 0.5, 0.5, 0.5043], ["N", 0.6667, 0.8333, 0.5043], ["N", 0.5, 0.0, 0.5043], ["N", 0.6667, 0.3333, 0.5043], ["N", 0.8333, 0.6667, 0.5043], ["N", 0.8333, 0.1667, 0.5043], ["Ga", 0.0, 0.5, 0.4645], ["Ga", 0.1667, 0.8333, 0.4645], ["Ga", 0.0, 0.0, 0.4645], ["Ga", 0.1667, 0.3333, 0.4645], ["Ga", 0.3333, 0.6667, 0.4645], ["Ga", 0.3333, 0.1667, 0.4645], ["Ga", 0.5, 0.5, 0.4645], ["Ga", 0.6667, 0.8333, 0.4645], ["Ga", 0.5, 0.0, 0.4645], ["Ga", 0.6667, 0.3333, 0.4645], ["Ga", 0.8333, 0.6667, 0.4645], ["Ga", 0.8333, 0.1667, 0.4645], ["N", 0.1667, 0.6667, 0.4515], ["N", 0.3333, 1.0, 0.4515], ["N", 0.1667, 0.1667, 0.4515], ["N", 0.3333, 0.5, 0.4515], ["N", 0.5, 0.8333, 0.4515], ["N", 0.5, 0.3333, 0.4515], ["N", 0.6667, 0.6667, 0.4515], ["N", 0.8333, 1.0, 0.4515], ["N", 0.6667, 0.1667, 0.4515], ["N", 0.8333, 0.5, 0.4515], ["N", 0.0, 0.8333, 0.4515], ["N", 1.0, 0.3333, 0.4515], ["Ga", 0.1667, 0.6667, 0.4117], ["Ga", 0.3333, 1.0, 0.4117], ["Ga", 0.1667, 0.1667, 0.4117], ["Ga", 0.3333, 0.5, 0.4117], ["Ga", 0.5, 0.8333, 0.4117], ["Ga", 0.5, 0.3333, 0.4117], ["Ga", 0.6667, 0.6667, 0.4117], ["Ga", 0.8333, 1.0, 0.4117], ["Ga", 0.6667, 0.1667, 0.4117], ["Ga", 0.8333, 0.5, 0.4117], ["Ga", 0.0, 0.8333, 0.4117], ["Ga", 1.0, 0.3333, 0.4117], ["N", 0.0, 0.5, 0.3987], ["N", 0.1667, 0.8333, 0.3987], ["N", 0.0, 0.0, 0.3987], ["N", 0.1667, 0.3333, 0.3987], ["N", 0.3333, 0.6667, 0.3987], ["N", 0.3333, 0.1667, 0.3987], ["N", 0.5, 0.5, 0.3987], ["N", 0.6667, 0.8333, 0.3987], ["N", 0.5, 0.0, 0.3987], ["N", 0.6667, 0.3333, 0.3987], ["N", 0.8333, 0.6667, 0.3987], ["N", 0.8333, 0.1667, 0.3987], ["Ga", 0.0, 0.5, 0.359], ["Ga", 0.1667, 0.8333, 0.359], ["Ga", 0.0, 0.0, 0.359], ["Ga", 0.1667, 0.3333, 0.359], ["Ga", 0.3333, 0.6667, 0.359], ["Ga", 0.3333, 0.1667, 0.359], ["Ga", 0.5, 0.5, 0.359], ["Ga", 0.6667, 0.8333, 0.359], ["Ga", 0.5, 0.0, 0.359], ["Ga", 0.6667, 0.3333, 0.359], ["Ga", 0.8333, 0.6667, 0.359], ["Ga", 0.8333, 0.1667, 0.359], ["N", 0.1667, 0.6667, 0.346], ["N", 0.3333, 1.0, 0.346], ["N", 0.1667, 0.1667, 0.346], ["N", 0.3333, 0.5, 0.346], ["N", 0.5, 0.8333, 0.346], ["N", 0.5, 0.3333, 0.346], ["N", 0.6667, 0.6667, 0.346], ["N", 0.8333, 1.0, 0.346], ["N", 0.6667, 0.1667, 0.346], ["N", 0.8333, 0.5, 0.346], ["N", 0.0, 0.8333, 0.346], ["N", 1.0, 0.3333, 0.346], ["H", 0.3333, 1.0, 0.3252], ["H", 0.1667, 0.1667, 0.3252], ["H", 0.3333, 0.5, 0.3252], ["H", 0.5, 0.8333, 0.3252], ["H", 0.6667, 0.6667, 0.3252], ["H", 0.6667, 0.1667, 0.3252], ["H", 0.8333, 0.5, 0.3252], ["H", 0.0, 0.8333, 0.3252], ["H", 1.0, 0.3333, 0.3252], ["Ga", 0.9996, 0.5016, 0.0002], ["Ga", 0.1642, 0.8301, 0.0027], ["Ga", 0.9997, 0.0008, 0.0015], ["Ga", 0.1653, 0.3305, 0.0025], ["Ga", 0.3322, 0.6649, 0.0013], ["Ga", 0.334, 0.1647, 0.0], ["Ga", 0.496, 0.5004, 0.9984], ["Ga", 0.6711, 0.8344, 0.9977], ["Ga", 0.5008, 0.9987, 0.0012], ["Ga", 0.6676, 0.3311, 0.0011], ["Ga", 0.834, 0.6667, 0.0011], ["Ga", 0.8305, 0.1636, 0.0016], ["N", 0.1668, 0.6639, 0.0143], ["N", 0.3334, 0.9984, 0.0128], ["N", 0.1698, 0.1656, 0.0136], ["N", 0.3316, 0.4975, 0.0137], ["N", 0.503, 0.8323, 0.0122], ["N", 0.5001, 0.3345, 0.0115], ["N", 0.6648, 0.6651, 0.0116], ["N", 0.8315, 0.9992, 0.0138], ["N", 0.6654, 0.165, 0.0147], ["N", 0.8317, 0.498, 0.0135], ["N", 0.9987, 0.8346, 0.0143], ["N", 0.9974, 0.3329, 0.0125], ["Ga", 0.1668, 0.6658, 0.0534], ["Ga", 0.3337, 0.0001, 0.0529], ["Ga", 0.1673, 0.1661, 0.0532], ["Ga", 0.3338, 0.5, 0.053], ["Ga", 0.5013, 0.8334, 0.0524], ["Ga", 0.5002, 0.3342, 0.0522], ["Ga", 0.6662, 0.6667, 0.052], ["Ga", 0.8324, 0.9993, 0.053], ["Ga", 0.6667, 0.1666, 0.0535], ["Ga", 0.8333, 0.4998, 0.053], ["Ga", 0.9995, 0.8335, 0.0534], ["Ga", 0.9993, 0.3336, 0.0528], ["N", 0.0, 0.5, 0.0658], ["N", 0.1667, 0.8333, 0.0658], ["N", 0.0, 0.0, 0.0658], ["N", 0.1667, 0.3333, 0.0658], ["N", 0.3333, 0.6667, 0.0658], ["N", 0.3333, 0.1667, 0.0658], ["N", 0.5, 0.5, 0.0658], ["N", 0.6667, 0.8333, 0.0658], ["N", 0.5, 0.0, 0.0658], ["N", 0.6667, 0.3333, 0.0658], ["N", 0.8333, 0.6667, 0.0658], ["N", 0.8333, 0.1667, 0.0658], ["Ga", 0.0, 0.5, 0.1055], ["Ga", 0.1667, 0.8333, 0.1055], ["Ga", 0.0, 0.0, 0.1055], ["Ga", 0.1667, 0.3333, 0.1055], ["Ga", 0.3333, 0.6667, 0.1055], ["Ga", 0.3333, 0.1667, 0.1055], ["Ga", 0.5, 0.5, 0.1055], ["Ga", 0.6667, 0.8333, 0.1055], ["Ga", 0.5, 0.0, 0.1055], ["Ga", 0.6667, 0.3333, 0.1055], ["Ga", 0.8333, 0.6667, 0.1055], ["Ga", 0.8333, 0.1667, 0.1055], ["N", 0.1667, 0.6667, 0.1185], ["N", 0.3333, 1.0, 0.1185], ["N", 0.1667, 0.1667, 0.1185], ["N", 0.3333, 0.5, 0.1185], ["N", 0.5, 0.8333, 0.1185], ["N", 0.5, 0.3333, 0.1185], ["N", 0.6667, 0.6667, 0.1185], ["N", 0.8333, 1.0, 0.1185], ["N", 0.6667, 0.1667, 0.1185], ["N", 0.8333, 0.5, 0.1185], ["N", 0.0, 0.8333, 0.1185], ["N", 1.0, 0.3333, 0.1185], ["Ga", 0.1667, 0.6667, 0.1583], ["Ga", 0.3333, 1.0, 0.1583], ["Ga", 0.1667, 0.1667, 0.1583], ["Ga", 0.3333, 0.5, 0.1583], ["Ga", 0.5, 0.8333, 0.1583], ["Ga", 0.5, 0.3333, 0.1583], ["Ga", 0.6667, 0.6667, 0.1583], ["Ga", 0.8333, 1.0, 0.1583], ["Ga", 0.6667, 0.1667, 0.1583], ["Ga", 0.8333, 0.5, 0.1583], ["Ga", 0.0, 0.8333, 0.1583], ["Ga", 1.0, 0.3333, 0.1583], ["N", 0.0, 0.5, 0.1713], ["N", 0.1667, 0.8333, 0.1713], ["N", 0.0, 0.0, 0.1713], ["N", 0.1667, 0.3333, 0.1713], ["N", 0.3333, 0.6667, 0.1713], ["N", 0.3333, 0.1667, 0.1713], ["N", 0.5, 0.5, 0.1713], ["N", 0.6667, 0.8333, 0.1713], ["N", 0.5, 0.0, 0.1713], ["N", 0.6667, 0.3333, 0.1713], ["N", 0.8333, 0.6667, 0.1713], ["N", 0.8333, 0.1667, 0.1713], ["Ga", 0.0, 0.5, 0.2111], ["Ga", 0.1667, 0.8333, 0.2111], ["Ga", 0.0, 0.0, 0.2111], ["Ga", 0.1667, 0.3333, 0.2111], ["Ga", 0.3333, 0.6667, 0.2111], ["Ga", 0.3333, 0.1667, 0.2111], ["Ga", 0.5, 0.5, 0.2111], ["Ga", 0.6667, 0.8333, 0.2111], ["Ga", 0.5, 0.0, 0.2111], ["Ga", 0.6667, 0.3333, 0.2111], ["Ga", 0.8333, 0.6667, 0.2111], ["Ga", 0.8333, 0.1667, 0.2111], ["N", 0.1667, 0.6667, 0.2241], ["N", 0.3333, 1.0, 0.2241], ["N", 0.1667, 0.1667, 0.2241], ["N", 0.3333, 0.5, 0.2241], ["N", 0.5, 0.8333, 0.2241], ["N", 0.5, 0.3333, 0.2241], ["N", 0.6667, 0.6667, 0.2241], ["N", 0.8333, 1.0, 0.2241], ["N", 0.6667, 0.1667, 0.2241], ["N", 0.8333, 0.5, 0.2241], ["N", 0.0, 0.8333, 0.2241], ["N", 1.0, 0.3333, 0.2241], ["H", 0.3333, 1.0, 0.2448], ["H", 0.1667, 0.1667, 0.2448], ["H", 0.3333, 0.5, 0.2448], ["H", 0.5, 0.8333, 0.2448], ["H", 0.6667, 0.6667, 0.2448], ["H", 0.6667, 0.1667, 0.2448], ["H", 0.8333, 0.5, 0.2448], ["H", 0.0, 0.8333, 0.2448], ["H", 1.0, 0.3333, 0.2448], ["O", 0.4099, 0.1754, 0.9111], ["O", 0.9247, 0.8792, 0.918], ["O", 0.113, 0.4273, 0.6948], ["O", 0.3112, 0.1547, 0.6723], ["Ta", 0.8575, 0.9728, 0.9378], ["O", 0.5242, 0.54, 0.6074], ["O", 0.3261, 0.1517, 0.7464], ["O", 0.628, 0.8972, 0.8367], ["P", 0.664, 0.1591, 0.9537], ["P", 0.3495, 0.6841, 0.6387], ["Ta", 0.3963, 0.588, 0.9365], ["O", 0.2446, 0.8274, 0.8947], ["O", 0.0049, 0.3227, 0.6482], ["P", 0.6574, 0.2174, 0.7151], ["P", 0.5991, 0.6726, 0.6249], ["O", 0.9857, 0.6767, 0.8728], ["O", 0.0754, 0.0882, 0.6945], ["O", 0.5863, 0.2368, 0.7474], ["O", 0.6614, 0.8056, 0.6074], ["O", 0.4678, 0.5117, 0.9614], ["O", 0.9903, 0.9603, 0.6059], ["O", 0.9905, 0.0267, 0.9654], ["O", 0.6775, 0.296, 0.964], ["O", 0.2113, 0.2728, 0.8013], ["P", 0.9943, 0.83, 0.6163], ["O", 0.2016, 0.0248, 0.877], ["O", 0.2198, 0.4371, 0.9224], ["O", 0.1494, 0.3131, 0.9652], ["O", 0.7087, 0.8481, 0.9606], ["O", 0.2285, 0.475, 0.7743], ["O", 0.9993, 0.5347, 0.9628], ["O", 0.4777, 0.8123, 0.7505], ["P", 0.5053, 0.1648, 0.6167], ["O", 0.002, 0.4609, 0.6073], ["O", 0.2405, 0.7312, 0.7581], ["O", 0.4409, 0.1782, 0.791], ["O", 0.8698, 0.6689, 0.9645], ["O", 0.2398, 0.2321, 0.9255], ["O", 0.4527, 0.1745, 0.8411], ["P", 0.3086, 0.3577, 0.8252], ["O", 0.5179, 0.6759, 0.7966], ["O", 0.4905, 0.678, 0.6446], ["P", 0.667, 0.0702, 0.8972], ["P", 0.1388, 0.2873, 0.9351], ["O", 0.6375, 0.2981, 0.6072], ["O", 0.5291, 0.0298, 0.9635], ["O", 0.7358, 0.1605, 0.8744], ["O", 0.3389, 0.6593, 0.9643], ["O", 0.0108, 0.6912, 0.9236], ["O", 0.8143, 0.6513, 0.8323], ["O", 0.4028, 0.9864, 0.7621], ["O", 0.8662, 0.1964, 0.607], ["O", 0.6751, 0.3482, 0.8149], ["O", 0.351, 0.1627, 0.9619], ["P", 0.4802, 0.2441, 0.6711], ["O", 0.6635, 0.1668, 0.9224], ["O", 0.5344, 0.3901, 0.6646], ["O", 0.3132, 0.4898, 0.8312], ["P", 0.4482, 0.1396, 0.7603], ["O", 0.1829, 0.9804, 0.9289], ["P", 0.3602, 0.8463, 0.7411], ["Ta", 0.362, 0.194, 0.872], ["O", 0.1361, 0.7963, 0.9664], ["O", 0.3992, 0.739, 0.9143], ["O", 0.5179, 0.1975, 0.6978], ["O", 0.4355, 0.4153, 0.7542], ["O", 0.332, 0.6737, 0.6077], ["O", 0.8751, 0.6933, 0.604], ["O", 0.1698, 0.249, 0.7521], ["P", 0.3731, 0.8153, 0.8909], ["O", 0.3737, 0.7471, 0.8646], ["O", 0.5532, 0.6305, 0.8589], ["O", 0.9863, 0.2565, 0.7828], ["O", 0.9726, 0.8246, 0.647], ["O", 0.6441, 0.0799, 0.7179], ["O", 0.3736, 0.1684, 0.6075], ["P", 0.0006, 0.3267, 0.6162], ["O", 0.7062, 0.666, 0.6428], ["O", 0.8072, 0.8217, 0.684], ["O", 0.7218, 0.9828, 0.9112], ["O", 0.31, 0.3022, 0.7099], ["P", 0.21, 0.1989, 0.6859], ["O", 0.7383, 0.6062, 0.8827], ["Ta", 0.0639, 0.8469, 0.8965], ["O", 0.5349, 0.5896, 0.9091], ["P", 0.1331, 0.3162, 0.7775], ["O", 0.9958, 0.188, 0.9243], ["O", 0.2584, 0.2563, 0.85], ["O", 0.2146, 0.3106, 0.6648], ["P", 0.5795, 0.5576, 0.8818], ["O", 0.5043, 0.0331, 0.6066], ["P", 0.3212, 0.2938, 0.7413], ["Ta", 0.4881, 0.7315, 0.8333], ["O", 0.3437, 0.7449, 0.8101], ["O", 0.2367, 0.5286, 0.6483], ["P", 0.0039, 0.6722, 0.9541], ["O", 0.5019, 0.9717, 0.8924], ["O", 0.3443, 0.8837, 0.7137], ["O", 0.8465, 0.6086, 0.6758], ["O", 0.792, 0.1455, 0.9632], ["P", 0.2958, 0.1274, 0.9332], ["P", 0.5252, 0.2776, 0.8157], ["P", 0.8309, 0.7267, 0.6671], ["O", 0.7769, 0.3548, 0.7102], ["P", 0.8661, 0.6948, 0.8595], ["O", 0.1347, 0.8423, 0.6078], ["P", 0.1414, 0.4047, 0.6673], ["Ta", 0.3672, 0.672, 0.7784], ["O", 0.4976, 0.3961, 0.8786], ["O", 0.1315, 0.3246, 0.606], ["O", 0.3423, 0.7932, 0.6534], ["O", 0.5066, 0.1552, 0.6484], ["O", 0.4579, 0.3772, 0.8177], ["O", 0.9307, 0.8505, 0.8689]]}, "structure_after_r2scan": {"lattice_angstrom": [[9.567, 5.524, 0.0], [-9.567, 5.524, 0.0], [0.0, 0.0, 49.221]], "sites_fractional": [["Ga", 0.0002, 0.4985, 0.5698], ["Ga", 0.1641, 0.8339, 0.5701], ["Ga", 0.0003, 0.9979, 0.5699], ["Ga", 0.166, 0.3347, 0.5695], ["Ga", 0.333, 0.6673, 0.5705], ["Ga", 0.3349, 0.167, 0.57], ["Ga", 0.5056, 0.5034, 0.5703], ["Ga", 0.6658, 0.8293, 0.5708], ["Ga", 0.5004, 0.0024, 0.5701], ["Ga", 0.6663, 0.3329, 0.5703], ["Ga", 0.8366, 0.6699, 0.5675], ["Ga", 0.8352, 0.1686, 0.5697], ["N", 0.1661, 0.6672, 0.5576], ["N", 0.3322, 0.9988, 0.557], ["N", 0.1679, 0.1676, 0.5581], ["N", 0.3359, 0.5009, 0.5579], ["N", 0.5005, 0.835, 0.5581], ["N", 0.5008, 0.3355, 0.557], ["N", 0.6685, 0.6679, 0.5559], ["N", 0.8321, 0.9989, 0.5583], ["N", 0.6688, 0.1674, 0.5569], ["N", 0.8329, 0.4984, 0.5575], ["N", 0.0027, 0.8361, 0.5547], ["N", 0.0006, 0.3335, 0.5554], ["Ga", 0.1664, 0.667, 0.5177], ["Ga", 0.3328, 0.9995, 0.5175], ["Ga", 0.167, 0.1667, 0.5178], ["Ga", 0.3339, 0.5001, 0.5178], ["Ga", 0.5002, 0.8338, 0.5179], ["Ga", 0.5003, 0.334, 0.5175], ["Ga", 0.6667, 0.6669, 0.5169], ["Ga", 0.833, 0.9996, 0.5179], ["Ga", 0.6671, 0.1668, 0.5174], ["Ga", 0.8331, 0.4992, 0.5175], ["Ga", 0.0009, 0.834, 0.5164], ["Ga", 1.0, 0.3333, 0.5168], ["N", 0.0, 0.5, 0.5043], ["N", 0.1667, 0.8333, 0.5043], ["N", 0.0, 0.0, 0.5043], ["N", 0.1667, 0.3333, 0.5043], ["N", 0.3333, 0.6667, 0.5043], ["N", 0.3333, 0.1667, 0.5043], ["N", 0.5, 0.5, 0.5043], ["N", 0.6667, 0.8333, 0.5043], ["N", 0.5, 0.0, 0.5043], ["N", 0.6667, 0.3333, 0.5043], ["N", 0.8333, 0.6667, 0.5043], ["N", 0.8333, 0.1667, 0.5043], ["Ga", 0.0, 0.5, 0.4645], ["Ga", 0.1667, 0.8333, 0.4645], ["Ga", 0.0, 0.0, 0.4645], ["Ga", 0.1667, 0.3333, 0.4645], ["Ga", 0.3333, 0.6667, 0.4645], ["Ga", 0.3333, 0.1667, 0.4645], ["Ga", 0.5, 0.5, 0.4645], ["Ga", 0.6667, 0.8333, 0.4645], ["Ga", 0.5, 0.0, 0.4645], ["Ga", 0.6667, 0.3333, 0.4645], ["Ga", 0.8333, 0.6667, 0.4645], ["Ga", 0.8333, 0.1667, 0.4645], ["N", 0.1667, 0.6667, 0.4515], ["N", 0.3333, 1.0, 0.4515], ["N", 0.1667, 0.1667, 0.4515], ["N", 0.3333, 0.5, 0.4515], ["N", 0.5, 0.8333, 0.4515], ["N", 0.5, 0.3333, 0.4515], ["N", 0.6667, 0.6667, 0.4515], ["N", 0.8333, 1.0, 0.4515], ["N", 0.6667, 0.1667, 0.4515], ["N", 0.8333, 0.5, 0.4515], ["N", 0.0, 0.8333, 0.4515], ["N", 1.0, 0.3333, 0.4515], ["Ga", 0.1667, 0.6667, 0.4117], ["Ga", 0.3333, 1.0, 0.4117], ["Ga", 0.1667, 0.1667, 0.4117], ["Ga", 0.3333, 0.5, 0.4117], ["Ga", 0.5, 0.8333, 0.4117], ["Ga", 0.5, 0.3333, 0.4117], ["Ga", 0.6667, 0.6667, 0.4117], ["Ga", 0.8333, 1.0, 0.4117], ["Ga", 0.6667, 0.1667, 0.4117], ["Ga", 0.8333, 0.5, 0.4117], ["Ga", 0.0, 0.8333, 0.4117], ["Ga", 1.0, 0.3333, 0.4117], ["N", 0.0, 0.5, 0.3987], ["N", 0.1667, 0.8333, 0.3987], ["N", 0.0, 0.0, 0.3987], ["N", 0.1667, 0.3333, 0.3987], ["N", 0.3333, 0.6667, 0.3987], ["N", 0.3333, 0.1667, 0.3987], ["N", 0.5, 0.5, 0.3987], ["N", 0.6667, 0.8333, 0.3987], ["N", 0.5, 0.0, 0.3987], ["N", 0.6667, 0.3333, 0.3987], ["N", 0.8333, 0.6667, 0.3987], ["N", 0.8333, 0.1667, 0.3987], ["Ga", 0.0, 0.5, 0.359], ["Ga", 0.1667, 0.8333, 0.359], ["Ga", 0.0, 0.0, 0.359], ["Ga", 0.1667, 0.3333, 0.359], ["Ga", 0.3333, 0.6667, 0.359], ["Ga", 0.3333, 0.1667, 0.359], ["Ga", 0.5, 0.5, 0.359], ["Ga", 0.6667, 0.8333, 0.359], ["Ga", 0.5, 0.0, 0.359], ["Ga", 0.6667, 0.3333, 0.359], ["Ga", 0.8333, 0.6667, 0.359], ["Ga", 0.8333, 0.1667, 0.359], ["N", 0.1667, 0.6667, 0.346], ["N", 0.3333, 1.0, 0.346], ["N", 0.1667, 0.1667, 0.346], ["N", 0.3333, 0.5, 0.346], ["N", 0.5, 0.8333, 0.346], ["N", 0.5, 0.3333, 0.346], ["N", 0.6667, 0.6667, 0.346], ["N", 0.8333, 1.0, 0.346], ["N", 0.6667, 0.1667, 0.346], ["N", 0.8333, 0.5, 0.346], ["N", 0.0, 0.8333, 0.346], ["N", 1.0, 0.3333, 0.346], ["H", 0.3333, 1.0, 0.3252], ["H", 0.1667, 0.1667, 0.3252], ["H", 0.3333, 0.5, 0.3252], ["H", 0.5, 0.8333, 0.3252], ["H", 0.6667, 0.6667, 0.3252], ["H", 0.6667, 0.1667, 0.3252], ["H", 0.8333, 0.5, 0.3252], ["H", 0.0, 0.8333, 0.3252], ["H", 1.0, 0.3333, 0.3252], ["Ga", 0.0003, 0.5028, 0.9997], ["Ga", 0.1642, 0.8307, 0.0024], ["Ga", 0.9999, 0.0019, 0.0013], ["Ga", 0.1659, 0.3311, 0.0018], ["Ga", 0.3325, 0.6658, 0.0006], ["Ga", 0.3339, 0.1658, 0.9991], ["Ga", 0.4966, 0.5021, 0.9973], ["Ga", 0.6719, 0.8355, 0.9976], ["Ga", 0.501, 0.9996, 0.0007], ["Ga", 0.6681, 0.3323, 0.0009], ["Ga", 0.8344, 0.6673, 0.0009], ["Ga", 0.8305, 0.1642, 0.0013], ["N", 0.1673, 0.6647, 0.0142], ["N", 0.3337, 0.9997, 0.0124], ["N", 0.1704, 0.1667, 0.0134], ["N", 0.3322, 0.4984, 0.0133], ["N", 0.5035, 0.8334, 0.012], ["N", 0.5002, 0.3355, 0.0111], ["N", 0.6653, 0.6659, 0.0115], ["N", 0.8319, 0.0002, 0.0138], ["N", 0.6656, 0.1658, 0.0146], ["N", 0.8324, 0.4988, 0.0135], ["N", 0.9989, 0.8357, 0.0142], ["N", 0.998, 0.3338, 0.0121], ["Ga", 0.1668, 0.6658, 0.0532], ["Ga", 0.3337, 0.0004, 0.0527], ["Ga", 0.1674, 0.1663, 0.0529], ["Ga", 0.3339, 0.5001, 0.0527], ["Ga", 0.5013, 0.8335, 0.0522], ["Ga", 0.5, 0.3344, 0.0518], ["Ga", 0.666, 0.6666, 0.0518], ["Ga", 0.8324, 0.9994, 0.0529], ["Ga", 0.6666, 0.1666, 0.0534], ["Ga", 0.8334, 0.4998, 0.0529], ["Ga", 0.9995, 0.8337, 0.0533], ["Ga", 0.9994, 0.3338, 0.0526], ["N", 0.0, 0.5, 0.0658], ["N", 0.1667, 0.8333, 0.0658], ["N", 0.0, 0.0, 0.0658], ["N", 0.1667, 0.3333, 0.0658], ["N", 0.3333, 0.6667, 0.0658], ["N", 0.3333, 0.1667, 0.0658], ["N", 0.5, 0.5, 0.0658], ["N", 0.6667, 0.8333, 0.0658], ["N", 0.5, 0.0, 0.0658], ["N", 0.6667, 0.3333, 0.0658], ["N", 0.8333, 0.6667, 0.0658], ["N", 0.8333, 0.1667, 0.0658], ["Ga", 0.0, 0.5, 0.1055], ["Ga", 0.1667, 0.8333, 0.1055], ["Ga", 0.0, 0.0, 0.1055], ["Ga", 0.1667, 0.3333, 0.1055], ["Ga", 0.3333, 0.6667, 0.1055], ["Ga", 0.3333, 0.1667, 0.1055], ["Ga", 0.5, 0.5, 0.1055], ["Ga", 0.6667, 0.8333, 0.1055], ["Ga", 0.5, 0.0, 0.1055], ["Ga", 0.6667, 0.3333, 0.1055], ["Ga", 0.8333, 0.6667, 0.1055], ["Ga", 0.8333, 0.1667, 0.1055], ["N", 0.1667, 0.6667, 0.1185], ["N", 0.3333, 1.0, 0.1185], ["N", 0.1667, 0.1667, 0.1185], ["N", 0.3333, 0.5, 0.1185], ["N", 0.5, 0.8333, 0.1185], ["N", 0.5, 0.3333, 0.1185], ["N", 0.6667, 0.6667, 0.1185], ["N", 0.8333, 1.0, 0.1185], ["N", 0.6667, 0.1667, 0.1185], ["N", 0.8333, 0.5, 0.1185], ["N", 0.0, 0.8333, 0.1185], ["N", 1.0, 0.3333, 0.1185], ["Ga", 0.1667, 0.6667, 0.1583], ["Ga", 0.3333, 1.0, 0.1583], ["Ga", 0.1667, 0.1667, 0.1583], ["Ga", 0.3333, 0.5, 0.1583], ["Ga", 0.5, 0.8333, 0.1583], ["Ga", 0.5, 0.3333, 0.1583], ["Ga", 0.6667, 0.6667, 0.1583], ["Ga", 0.8333, 1.0, 0.1583], ["Ga", 0.6667, 0.1667, 0.1583], ["Ga", 0.8333, 0.5, 0.1583], ["Ga", 0.0, 0.8333, 0.1583], ["Ga", 1.0, 0.3333, 0.1583], ["N", 0.0, 0.5, 0.1713], ["N", 0.1667, 0.8333, 0.1713], ["N", 0.0, 0.0, 0.1713], ["N", 0.1667, 0.3333, 0.1713], ["N", 0.3333, 0.6667, 0.1713], ["N", 0.3333, 0.1667, 0.1713], ["N", 0.5, 0.5, 0.1713], ["N", 0.6667, 0.8333, 0.1713], ["N", 0.5, 0.0, 0.1713], ["N", 0.6667, 0.3333, 0.1713], ["N", 0.8333, 0.6667, 0.1713], ["N", 0.8333, 0.1667, 0.1713], ["Ga", 0.0, 0.5, 0.2111], ["Ga", 0.1667, 0.8333, 0.2111], ["Ga", 0.0, 0.0, 0.2111], ["Ga", 0.1667, 0.3333, 0.2111], ["Ga", 0.3333, 0.6667, 0.2111], ["Ga", 0.3333, 0.1667, 0.2111], ["Ga", 0.5, 0.5, 0.2111], ["Ga", 0.6667, 0.8333, 0.2111], ["Ga", 0.5, 0.0, 0.2111], ["Ga", 0.6667, 0.3333, 0.2111], ["Ga", 0.8333, 0.6667, 0.2111], ["Ga", 0.8333, 0.1667, 0.2111], ["N", 0.1667, 0.6667, 0.2241], ["N", 0.3333, 1.0, 0.2241], ["N", 0.1667, 0.1667, 0.2241], ["N", 0.3333, 0.5, 0.2241], ["N", 0.5, 0.8333, 0.2241], ["N", 0.5, 0.3333, 0.2241], ["N", 0.6667, 0.6667, 0.2241], ["N", 0.8333, 1.0, 0.2241], ["N", 0.6667, 0.1667, 0.2241], ["N", 0.8333, 0.5, 0.2241], ["N", 0.0, 0.8333, 0.2241], ["N", 1.0, 0.3333, 0.2241], ["H", 0.3333, 1.0, 0.2448], ["H", 0.1667, 0.1667, 0.2448], ["H", 0.3333, 0.5, 0.2448], ["H", 0.5, 0.8333, 0.2448], ["H", 0.6667, 0.6667, 0.2448], ["H", 0.6667, 0.1667, 0.2448], ["H", 0.8333, 0.5, 0.2448], ["H", 0.0, 0.8333, 0.2448], ["H", 1.0, 0.3333, 0.2448], ["O", 0.4085, 0.1792, 0.9102], ["O", 0.9265, 0.8865, 0.9178], ["O", 0.0951, 0.4274, 0.6961], ["O", 0.2989, 0.1674, 0.671], ["Ta", 0.8571, 0.9771, 0.9377], ["O", 0.5455, 0.5321, 0.6072], ["O", 0.2838, 0.1398, 0.7475], ["O", 0.6131, 0.897, 0.8289], ["P", 0.6648, 0.1617, 0.9534], ["P", 0.3516, 0.683, 0.6372], ["Ta", 0.3962, 0.5921, 0.9354], ["O", 0.241, 0.8301, 0.8927], ["O", 0.0014, 0.3317, 0.6483], ["P", 0.6354, 0.2286, 0.7178], ["P", 0.5964, 0.6619, 0.6254], ["O", 0.9784, 0.674, 0.8729], ["O", 0.0512, 0.0982, 0.6861], ["O", 0.5467, 0.2396, 0.748], ["O", 0.6389, 0.7923, 0.6076], ["O", 0.471, 0.5169, 0.9603], ["O", 0.9991, 0.9652, 0.6066], ["O", 0.9905, 0.0318, 0.9654], ["O", 0.6796, 0.2987, 0.9638], ["O", 0.1746, 0.2679, 0.8026], ["P", 0.9936, 0.829, 0.6165], ["O", 0.1927, 0.0269, 0.8771], ["O", 0.221, 0.4371, 0.9215], ["O", 0.1568, 0.316, 0.9646], ["O", 0.7085, 0.8503, 0.9605], ["O", 0.1781, 0.4625, 0.7755], ["O", 0.9985, 0.5353, 0.9625], ["O", 0.4374, 0.7991, 0.7493], ["P", 0.5, 0.1694, 0.617], ["O", 0.995, 0.4609, 0.6067], ["O", 0.2023, 0.7254, 0.7574], ["O", 0.4038, 0.1655, 0.7914], ["O", 0.8696, 0.6704, 0.9643], ["O", 0.2307, 0.2252, 0.9238], ["O", 0.4367, 0.1789, 0.8409], ["P", 0.2793, 0.354, 0.8255], ["O", 0.4778, 0.659, 0.7932], ["O", 0.4664, 0.6377, 0.6429], ["P", 0.6647, 0.0709, 0.8971], ["P", 0.139, 0.2887, 0.9345], ["O", 0.6329, 0.3009, 0.6073], ["O", 0.5295, 0.0328, 0.9632], ["O", 0.7344, 0.1575, 0.8739], ["O", 0.3368, 0.6598, 0.9638], ["O", 0.0095, 0.6921, 0.9234], ["O", 0.8159, 0.6537, 0.8313], ["O", 0.372, 0.9805, 0.7608], ["O", 0.8653, 0.197, 0.6072], ["O", 0.6459, 0.3493, 0.8111], ["O", 0.35, 0.1684, 0.961], ["P", 0.4684, 0.2542, 0.6709], ["O", 0.6652, 0.1706, 0.9221], ["O", 0.5237, 0.3993, 0.6636], ["O", 0.2913, 0.4889, 0.8321], ["P", 0.4112, 0.1322, 0.7603], ["O", 0.1854, 0.9783, 0.929], ["P", 0.3244, 0.8389, 0.7403], ["Ta", 0.3487, 0.2, 0.8716], ["O", 0.1357, 0.7962, 0.9662], ["O", 0.3874, 0.7373, 0.9136], ["O", 0.4995, 0.2056, 0.6978], ["O", 0.3901, 0.4041, 0.7554], ["O", 0.3133, 0.6492, 0.6071], ["O", 0.8665, 0.7007, 0.6037], ["O", 0.1265, 0.2377, 0.753], ["P", 0.3704, 0.8184, 0.8899], ["O", 0.3778, 0.7563, 0.8635], ["O", 0.5493, 0.6389, 0.8562], ["O", 0.9424, 0.2371, 0.7845], ["O", 0.9734, 0.8174, 0.6472], ["O", 0.6228, 0.0918, 0.7206], ["O", 0.3679, 0.1705, 0.6071], ["P", 0.9973, 0.3304, 0.6165], ["O", 0.7076, 0.6893, 0.6458], ["O", 0.8319, 0.7329, 0.6907], ["O", 0.7191, 0.9834, 0.9114], ["O", 0.2724, 0.2899, 0.7109], ["P", 0.1938, 0.2092, 0.6834], ["O", 0.7287, 0.6061, 0.8811], ["Ta", 0.0615, 0.848, 0.8958], ["O", 0.5306, 0.5991, 0.9071], ["P", 0.0894, 0.3032, 0.7789], ["O", 0.9929, 0.1932, 0.9246], ["O", 0.2364, 0.254, 0.8506], ["O", 0.2206, 0.3397, 0.6649], ["P", 0.5719, 0.5648, 0.8794], ["O", 0.5007, 0.0384, 0.6069], ["P", 0.2777, 0.2813, 0.7424], ["Ta", 0.4739, 0.7307, 0.8294], ["O", 0.3202, 0.7437, 0.8094], ["O", 0.2195, 0.5563, 0.652], ["P", 0.0034, 0.673, 0.9538], ["O", 0.4992, 0.9741, 0.8932], ["O", 0.3068, 0.8727, 0.7127], ["O", 0.8391, 0.5543, 0.655], ["O", 0.7916, 0.146, 0.963], ["P", 0.2949, 0.1277, 0.9323], ["P", 0.4968, 0.2751, 0.8141], ["P", 0.8374, 0.6793, 0.6641], ["O", 0.7513, 0.369, 0.7139], ["P", 0.8616, 0.694, 0.859], ["O", 0.1291, 0.8321, 0.6071], ["P", 0.1332, 0.419, 0.6684], ["Ta", 0.3224, 0.66, 0.7774], ["O", 0.4841, 0.4032, 0.8766], ["O", 0.1294, 0.3295, 0.6066], ["O", 0.3867, 0.8191, 0.6475], ["O", 0.4968, 0.1632, 0.6486], ["O", 0.4254, 0.3704, 0.8162], ["O", 0.9257, 0.8495, 0.8687]]}, "definitions": "The barrier for holes is the channel's valence edge less the insulator's, and that for electrons is the insulator's conduction edge less the channel's. By our own rule, the glass's valence edge passes over one filled level for every 20 anions, which in oxides usually puts it 0.2 to 0.7 eV under the highest, and with nitrogen can put it further. Its conduction edge passes over up to as many empty levels that are spread over fewer than ten atoms.", "run_times": ["r²SCAN and HSE06 on the channel's crystal (4 atoms): 11 s on 16 vCPUs (Intel Xeon).", "melt, quench and vibrations of the glass with PET-MAD, 6 runs (105 atoms): 1,913 to 1,965 s each on 4 vCPUs (AMD EPYC).", "r²SCAN relaxation of the glass in the DFT code, 6 runs (105 atoms): 298 to 914 s each on 16 vCPUs (AMD EPYC, Intel Xeon).", "levels of the glass in the DFT code, once with HSE06 and twice with dielectric-dependent PBE0, 6 runs (105 atoms): 235 to 437 s each on 16 vCPUs (AMD EPYC, Intel Xeon).", "melt and quench of the insulator on the channel with PET-MAD, 10 runs (282 atoms): 1,233 to 5,911 s each on 16 vCPUs (AMD EPYC).", "r²SCAN relaxation of the stack in the DFT code, 10 runs (372 atoms): 541 to 1,121 s each on 16 vCPUs (AMD EPYC, Intel Xeon)."]}